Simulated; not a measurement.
{"formula": "Sr2LaRh4Sb3", "space_group": "P-4m2", "property": "electric field gradients and quadrupole couplings", "method": {"name": "r²SCAN", "program": "dft", "known_error": "In our tests on 74 crystals, none a known magnet or with a U, 83 quadrupole couplings lay typically 10% from the measured ones, but small ones can be far off, and in four salts with nearly degenerate d orbitals Fe's Mössbauer splittings were mostly 1.6 to 3 times too large."}, "notes": ["The gradients are for atoms at rest. Vzz is the tensor's principal value of largest size. A coupling is the size of eQVzz/h, for the isotope's tabulated quadrupole moment Q (Stone, IAEA, INDC(NDS)-0833, 2021). A site's number counts its element's sites in the structure's order.", "Spin–orbit coupling is left out, which can move the gradients at and beside Sb. In our tests it moved some heavy elements' by next to nothing, and Bi's in Bi₂Se₃ by over half.", "The gradients are those of the magnetic state, whose order, uneven filling of the orbitals or slight distortion can give a site a gradient or an asymmetry that the structure's symmetry forbids. Where it makes a site's atoms differ, the largest is given. An NQR line leaves out the hyperfine field of that order, which would split it."], "caution": "Some of these results are doubtful; see the notes after them.", "values": {"sites": {"Sr": {"Vzz_1e21_V_per_m2": 2.63, "asymmetry": 0.52, "isotope": "87Sr", "quadrupole_coupling_size_MHz": 19.4, "highest_NQR_line_MHz": 3.16}, "La": {"Vzz_1e21_V_per_m2": 24.4, "asymmetry": 0.0, "isotope": "139La", "quadrupole_coupling_size_MHz": 121, "highest_NQR_line_MHz": 26.0}, "Rh1": {"Vzz_1e21_V_per_m2": -2.22, "asymmetry": 0.0}, "Rh2": {"Vzz_1e21_V_per_m2": -2.29, "asymmetry": 0.0}, "Rh3": {"Vzz_1e21_V_per_m2": 19.5, "asymmetry": 0.36}, "Sb1": {"Vzz_1e21_V_per_m2": 12.9, "asymmetry": 0.0, "Vzz_axis": "along c", "isotope": "121Sb", "quadrupole_coupling_size_MHz": 170, "highest_NQR_line_MHz": 51.0}, "Sb2": {"Vzz_1e21_V_per_m2": -5.89, "asymmetry": 0.01, "Vzz_axis": "along c (towards a neighbouring Rh)", "isotope": "121Sb", "quadrupole_coupling_size_MHz": 77.3, "highest_NQR_line_MHz": 23.2}}}, "structure": {"cell": {"a": 4.592, "c": 11.031}, "sites": [["Sr", "2g", 0, 0.5, 0.2719], ["La", "1a", 0, 0, 0], ["Rh", "1c", 0.5, 0.5, 0.5], ["Rh", "1d", 0, 0, 0.5], ["Rh", "2g", 0, 0.5, 0.8578], ["Sb", "1b", 0.5, 0.5, 0], ["Sb", "2g", 0, 0.5, 0.6231]], "relaxed_in": "r²SCAN", "starting_structure": "a calculated one from the Alexandria database"}, "ground_state": {"method": "r²SCAN", "program": "dft", "energy_above_hull_meV_per_atom": 36, "magnetic_order": "ferromagnetic", "kind_of_order_is_decided_in_this_method": false}, "notes_on_the_results": {"notes": ["By Löwdin's projections, Sb1's p orbital along the axis of Vzz holds 1.17 electrons, and the two across it 1.19 each on average; Sb2's p orbital along the axis of Vzz holds 1.15 electrons, and the two across it 1.14 each on average. These counts move charge from anions to cations, so they compare only between sites with like neighbours, and to about 0.03 electron. In our tests an imbalance of under 0.2 electron followed the gradient poorly.", "At Sr, La, Rh1, Rh2 and Rh3, a coarser mesh of k-points may change the gradient by up to a quarter, or by 0.04 × 10²¹ V/m² where it is small.", "The remaining notes are on the crystal's structure and ground state.", "The magnetic order is undecided, since the lowest states are too close to rank with confidence. DFT often gives a metal weak moments that the real one lacks, so this one's may not be real."]}, "run_times": {"this_property": ["r²SCAN single point with electric field gradients, 2 runs (10 atoms, spin-polarised): 95 s (784 k-points) and 2.0 min (1,620 k-points) on 16 vCPUs (AMD EPYC).", "r²SCAN single point (10 atoms, 512 k-points, spin-polarised): 55 s on 16 vCPUs (AMD EPYC).", "Together these used 72 vCPU-minutes."]}}